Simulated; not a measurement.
{"formula": "CaNiCu", "space_group": "Cm", "property": "electric field gradients and quadrupole couplings", "method": {"name": "r²SCAN", "program": "our DFT code", "known_error": "In our tests on 74 crystals, 83 quadrupole couplings of various elements lay typically 10% from the measured ones, and within 25% four times in five, though small ones can be far off."}, "notes": ["The gradients are for atoms at rest. Vzz is the tensor's principal value of largest size. A coupling is the size of eQVzz/h, for the isotope's tabulated quadrupole moment Q (Stone, IAEA, INDC(NDS)-0833, 2021). A site's number counts its element's sites in the structure's order."], "caution": "Some of these results are doubtful; see the notes after them.", "values": {"sites": {"Ca1": {"Vzz_1e21_V_per_m2": -3.01, "asymmetry": 0.66, "isotope": "43Ca", "quadrupole_coupling_size_MHz": 2.97, "highest_NQR_line_MHz": 0.606}, "Ca2": {"Vzz_1e21_V_per_m2": -3.24, "asymmetry": 0.35, "isotope": "43Ca", "quadrupole_coupling_size_MHz": 3.2, "highest_NQR_line_MHz": 0.677}, "Ni1": {"Vzz_1e21_V_per_m2": -2.19, "asymmetry": 0.12, "isotope": "61Ni", "quadrupole_coupling_size_MHz": 8.57, "highest_NQR_line_MHz": 4.29}, "Ni2": {"Vzz_1e21_V_per_m2": 1.15, "asymmetry": 0.11, "isotope": "61Ni", "quadrupole_coupling_size_MHz": 4.5, "highest_NQR_line_MHz": 2.25}, "Cu1": {"Vzz_1e21_V_per_m2": 3.88, "asymmetry": 0.49, "Vzz_axis": "at 85° to its shortest bond (to Ni)", "isotope": "63Cu", "quadrupole_coupling_size_MHz": 20.6, "highest_NQR_line_MHz": 10.7}, "Cu2": {"Vzz_1e21_V_per_m2": 4.71, "asymmetry": 0.48, "Vzz_axis": "at 82° to its shortest bond (to Ni)", "isotope": "63Cu", "quadrupole_coupling_size_MHz": 25.0, "highest_NQR_line_MHz": 13.0}}}, "structure": {"cell": {"a": 10.276, "b": 4.062, "c": 5.581, "beta": 110.29}, "sites": [["Ca", "2a", 0, 0, 0], ["Ca", "2a", 0.2174, 0, 0.612], ["Ni", "2a", 0.3235, 0, 0.1963], ["Ni", "2a", 0.5064, 0, 0.609], ["Cu", "2a", 0.71, 0, 0.0066], ["Cu", "2a", 0.8957, 0, 0.4268]], "relaxed_in": "r²SCAN", "starting_structure": "a calculated one from the Alexandria database"}, "ground_state": {"method": "r²SCAN", "program": "our DFT code", "energy_above_hull_meV_per_atom": 64, "magnetic_order": "none"}, "notes_on_the_results": {"notes": ["By Löwdin's projections, Cu1's d orbitals hold 9.75 electrons, and dxy + dx²−y² − (dxz + dyz)/2 − dz² is −0.05, with z along the axis of Vzz; Cu2's d orbitals hold 9.75 electrons, and dxy + dx²−y² − (dxz + dyz)/2 − dz² is −0.04, with z along the axis of Vzz. These counts move charge from anions to cations, so they compare only between sites with like neighbours, and to about 0.03 electron. A positive imbalance makes Vzz more positive, but uneven p orbitals, which aren't counted, often outweigh it.", "The gradient at Ni1 and Ni2 is less sure than the known error says. In our repeats of gradients over 0.3 × 10²¹ V/m² that passed our other checks, our DFT code's and VASP's sizes differed by over a quarter at 17 of 48 sites of Ni and 12 of 44 of Ir, against 4% of all others.", "At Ca1, Ca2, Ni1 and Ni2, a coarser mesh of k-points may change the gradient by up to a quarter, or by 0.04 × 10²¹ V/m² where it is small.", "The remaining notes are on the crystal's structure and ground state.", "Another structure of this formula, one from OQMD in space group Imma, lies 57 meV per atom below the crystal."]}, "run_times": {"this_property": ["Our DFT code, r²SCAN single point with electric field gradients, 2 runs (6 atoms): 14 s (1,944 k-points) and 84 s (3,600 k-points) on 16 vCPUs.", "Our DFT code, r²SCAN single point (6 atoms, 784 k-points): 96 s on 4 vCPUs (Intel Xeon).", "Together these used 33 vCPU-minutes."]}}